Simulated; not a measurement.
{"material": "amorphous SiO₂/largely crystalline HfO₂ with an oxide layer of 50% Li and 50% U", "family": "dipole layers between amorphous silica and largely crystalline hafnia", "design": {"dopant": "Li", "codopant": "U", "share": 50}, "added_cations_1e14_per_cm2": {"Li": 3.63, "U": 3.63}, "method": "Learned potentials made this structure. NEP89 quenched the two films, and PET-MAD relaxed them, and then, with every mass set to 25 u, melted the middle of the stack at 5000 K, held it at 3200 K for 4.5 ps, cooled it to 1400 K in 9 ps and then to 100 K, and relaxed it. r²SCAN at 500 eV (PAW, Γ point, dipole correction) then relaxed it for up to 12 steps, towards 0.12 eV/Å. Atoms tagged 0 stayed where the potentials put them, and those tagged 2 moved as one body. The undoped stacks' and crystalline oxides' values were calculated beforehand in the DFT code, with the same PAW files. A threshold shift is the vacuum step of a blank, which is the same stack with a layer of HfO₂, less this stack's.", "check_against_measurements": "This method missed its check: for six elements, differences between mean shifts were 0.32 V off, where 0.25 was allowed and predicting no change gives 0.44. That supports a large change's direction, and not its size. The other quantities are unchecked. No measured shift was compared for Li. No measured shift was compared for U.", "limits": "There is no silicon channel, gate metal or fixed charge, and the layer was put at the interface by hand. The potentials have no explicit long-range electrostatics. PET-MAD's energies favour large dipoles more than r²SCAN's do, so it probably exaggerates differences between layers. The slab's free faces can set its gap. The melt's height is fixed by an assumed volume for each oxide, which the added thickness mostly repeats.", "note": "This is one small glass. Its step scatters from glass to glass by 0.6 to 1.2 V, depending on the layer, so only the mean of many is a prediction. A state's shares are as the DFT code divides it among the atoms, and another division would give other shares.", "zero_of_the_shifts": "The blank only adds HfO₂ to HfO₂, which should shift nothing, yet its vacuum step lies 0.26 ± 0.05 V from that of the stack with no layer, for an unknown cause. So the zero of these shifts is unsure by about that much, and those from the blank were mostly more negative than the measured ones.", "threshold_shift_of_all_cells_V": {"mean": -0.603, "standard_error": 0.077, "cells": 122, "mean_from_the_stack_with_no_layer": -0.338}, "r2SCAN": {"vacuum_step_hafnia_less_silica_eV": -1.105, "slab_gap_eV": 0.744, "highest_filled_state_shares": {"O": 0.93, "Si": 0.05, "Hf": 0.0, "U": 0.0, "Li": 0.02}, "lowest_empty_state_shares": {"O": 0.09, "Si": 0.0, "Hf": 0.0, "U": 0.91, "Li": 0.0}, "threshold_shift_V": 0.357, "largest_force_left_eV_per_angstrom": 0.087, "dopants": {"Li": {"effective_coordination_number": 2.91, "oxygen_bond_angstrom": 1.966, "share_of_its_oxygens_on_Si": 0.42, "share_of_its_oxygens_on_Hf": 0.5}, "U": {"effective_coordination_number": 4.57, "oxygen_bond_angstrom": 2.037, "share_of_its_oxygens_on_Si": 0.38, "share_of_its_oxygens_on_Hf": 0.57}}, "Si_O_Si_bridges": 41, "oxygens_on_one_Si": 15, "O_O_bonds": 0}, "structure_from_the_learned_potentials": {"cell_angstrom": [10.5, 10.5, 29.0], "elements": "O Si Si O Si Si O O O O O O O O Si Si O Si O O Si O Si O O O O O O O O O Si Si Si Si O Si O O O O O O O O O Si Si Si O O Si O Si Si Si O O Si O Si O O O O O O O O Si O O O O Hf O Hf Hf O O Hf O O Hf O O O O O O O O O Hf O O O O Hf Hf O Hf Hf Hf O O Hf O Hf O O Hf Hf Hf O Hf O Hf Hf O Hf O O O O O O O O O O O O Hf O O Hf O O Hf Hf O O O U U O U O O O O Li Li Li O O O O Li O O O U O", "tags": "0011110101001001111010101000011110000011100111111000010001011110000010012121122121112112222211121212122112222122222112121111111221211112222112121111111111111111111111", "positions_angstrom": [[3.792, 8.636, 7.843], [7.759, 6.128, 6.11], [9.044, 1.003, 9.476], [6.144, 9.0, 12.343], [0.157, 8.701, 9.136], [2.111, 9.595, 11.288], [2.529, 9.743, 5.914], [4.324, 5.161, 10.065], [0.84, 8.974, 7.717], [9.721, 7.413, 9.012], [9.82, 1.981, 8.245], [0.315, 0.647, 6.225], [1.017, 9.639, 12.468], [5.934, 2.507, 5.819], [5.158, 8.145, 8.584], [6.662, 9.892, 13.581], [8.938, 4.323, 12.265], [3.045, 1.451, 9.27], [6.402, 9.275, 17.258], [5.305, 6.587, 8.202], [8.328, 5.931, 15.025], [7.894, 6.068, 7.721], [4.984, 5.314, 11.542], [7.062, 10.428, 5.774], [6.335, 2.599, 10.495], [6.581, 5.103, 5.662], [7.075, 1.338, 7.972], [5.059, 8.904, 5.536], [7.426, 7.683, 5.701], [1.364, 8.583, 10.215], [3.431, 8.989, 12.019], [7.476, 0.488, 10.007], [8.203, 5.744, 11.756], [0.003, 4.905, 6.249], [1.467, 10.311, 6.998], [2.9, 5.617, 6.043], [6.392, 8.9, 7.842], [5.436, 4.038, 6.127], [4.141, 4.359, 12.534], [4.692, 6.797, 12.101], [7.846, 9.228, 14.4], [0.161, 3.307, 6.096], [8.515, 2.015, 5.923], [6.616, 5.212, 11.548], [0.04, 9.548, 14.964], [9.426, 2.005, 10.695], [2.547, 2.88, 9.663], [0.696, 5.426, 14.74], [6.163, 1.49, 9.324], [7.073, 1.446, 6.353], [10.377, 5.223, 7.848], [4.625, 1.343, 8.551], [3.629, 8.592, 6.207], [8.708, 5.28, 10.102], [6.535, 8.962, 6.202], [9.963, 1.967, 6.625], [4.356, 5.309, 8.467], [4.021, 2.75, 14.503], [9.2, 5.596, 5.528], [3.557, 4.232, 14.057], [2.745, 0.375, 10.51], [4.827, 8.318, 11.694], [9.742, 10.038, 9.441], [1.372, 5.433, 5.575], [4.016, 4.548, 5.456], [2.956, 5.472, 7.668], [5.168, 4.098, 7.742], [2.117, 0.875, 8.072], [4.919, 1.198, 16.733], [3.246, 7.139, 5.635], [9.157, 5.873, 8.7], [8.152, 1.192, 19.056], [4.211, 7.421, 23.544], [1.883, 4.476, 14.162], [0.713, 10.236, 23.499], [5.946, 8.486, 18.999], [4.077, 8.059, 17.635], [0.713, 3.616, 22.009], [4.213, 8.867, 22.022], [9.064, 3.669, 17.445], [5.965, 5.031, 21.528], [1.928, 4.799, 18.013], [7.128, 3.246, 14.147], [8.866, 7.279, 11.643], [4.212, 3.615, 22.012], [7.387, 1.668, 16.198], [4.244, 5.288, 15.041], [5.965, 10.281, 21.538], [0.712, 4.981, 23.484], [7.71, 10.235, 23.499], [7.715, 4.982, 23.484], [2.463, 5.03, 21.528], [9.109, 6.334, 18.574], [6.808, 0.956, 13.043], [2.429, 8.432, 19.003], [7.71, 2.177, 23.54], [1.294, 6.582, 18.855], [7.71, 7.422, 23.543], [7.175, 5.474, 16.108], [5.962, 6.277, 23.114], [5.734, 1.864, 14.94], [4.21, 2.175, 23.542], [0.713, 8.869, 22.025], [4.611, 9.531, 16.271], [8.842, 2.732, 15.457], [2.463, 2.501, 21.727], [9.463, 7.754, 21.733], [7.712, 8.868, 22.023], [9.461, 10.281, 21.543], [7.592, 5.103, 18.218], [5.962, 7.754, 21.731], [2.462, 10.282, 21.54], [9.462, 6.276, 23.114], [9.461, 1.034, 23.123], [2.462, 6.277, 23.114], [3.668, 5.37, 17.708], [10.326, 7.337, 17.357], [0.712, 2.178, 23.539], [9.357, 10.052, 19.413], [5.962, 1.03, 23.121], [0.577, 8.906, 19.878], [9.48, 2.737, 19.158], [0.975, 5.689, 16.367], [0.23, 1.094, 19.185], [0.808, 3.586, 19.799], [9.613, 4.752, 14.916], [6.054, 3.639, 17.792], [9.461, 2.502, 21.729], [4.216, 10.233, 23.496], [2.496, 10.477, 18.444], [4.213, 4.981, 23.485], [6.217, 6.561, 18.361], [4.172, 8.595, 19.99], [7.906, 6.247, 13.534], [5.003, 6.356, 16.501], [9.463, 5.03, 21.527], [5.96, 2.502, 21.728], [7.711, 3.616, 22.01], [2.463, 7.756, 21.732], [2.104, 2.792, 17.724], [2.271, 1.794, 19.378], [2.462, 1.032, 23.122], [7.844, 3.792, 19.811], [0.712, 7.422, 23.543], [8.937, 9.83, 12.204], [5.877, 1.906, 18.534], [7.962, 2.557, 12.208], [5.521, 0.228, 19.151], [1.022, 10.461, 16.499], [5.227, 8.488, 10.125], [2.753, 10.342, 15.635], [5.022, 7.886, 15.282], [7.751, 8.866, 19.876], [7.811, 9.162, 10.768], [8.024, 9.413, 16.263], [10.086, 6.339, 20.19], [1.513, 8.483, 17.102], [9.609, 9.319, 17.536], [5.42, 10.36, 14.555], [4.113, 2.586, 19.695], [0.748, 3.099, 9.798], [9.102, 7.156, 15.778], [0.459, 6.784, 13.878], [10.425, 1.587, 16.141], [9.808, 8.538, 13.21], [9.293, 2.038, 13.595]]}, "structure_after_r2SCAN": {"cell_angstrom": [10.5, 10.5, 29.0], "elements": "O Si Si O Si Si O O O O O O O O Si Si O Si O O Si O Si O O O O O O O O O Si Si Si Si O Si O O O O O O O O O Si Si Si O O Si O Si Si Si O O Si O Si O O O O O O O O Si O O O O Hf O Hf Hf O O Hf O O Hf O O O O O O O O O Hf O O O O Hf Hf O Hf Hf Hf O O Hf O Hf O O Hf Hf Hf O Hf O Hf Hf O Hf O O O O O O O O O O O O Hf O O Hf O O Hf Hf O O O U U O U O O O O Li Li Li O O O O Li O O O U O", "tags": "0011110101001001111010101000011110000011100111111000010001011110000010012121122121112112222211121212122112222122222112121111111221211112222112121111111111111111111111", "positions_angstrom": [[3.792, 8.636, 7.843], [7.759, 6.128, 6.11], [9.004, 0.991, 9.445], [6.115, 8.94, 12.306], [0.141, 8.701, 9.121], [2.082, 9.599, 11.269], [2.529, 9.743, 5.914], [4.272, 5.156, 10.053], [0.84, 8.974, 7.717], [9.718, 7.405, 9.014], [9.82, 1.981, 8.245], [0.315, 0.647, 6.225], [0.944, 9.622, 12.422], [5.934, 2.507, 5.819], [5.158, 8.145, 8.584], [6.609, 9.874, 13.508], [8.869, 4.318, 12.24], [3.038, 1.455, 9.267], [6.261, 9.203, 17.092], [5.305, 6.587, 8.202], [8.243, 5.898, 14.915], [7.894, 6.068, 7.721], [4.926, 5.293, 11.521], [7.062, 10.428, 5.774], [6.293, 2.598, 10.471], [6.581, 5.103, 5.662], [7.075, 1.338, 7.972], [5.059, 8.904, 5.536], [7.426, 7.683, 5.701], [1.344, 8.584, 10.2], [3.386, 8.979, 12.016], [7.425, 0.478, 10.009], [8.136, 5.74, 11.704], [0.003, 4.905, 6.249], [1.467, 10.311, 6.998], [2.9, 5.617, 6.043], [6.392, 8.9, 7.842], [5.436, 4.038, 6.127], [4.077, 4.327, 12.487], [4.635, 6.77, 12.09], [7.834, 9.252, 14.308], [0.161, 3.307, 6.096], [8.515, 2.015, 5.923], [6.558, 5.177, 11.494], [0.007, 9.491, 14.863], [9.368, 1.997, 10.669], [2.547, 2.886, 9.638], [0.596, 5.379, 14.613], [6.14, 1.473, 9.306], [7.073, 1.446, 6.353], [10.377, 5.223, 7.848], [4.625, 1.343, 8.551], [3.629, 8.592, 6.207], [8.674, 5.264, 10.083], [6.535, 8.962, 6.202], [9.963, 1.967, 6.625], [4.356, 5.309, 8.467], [3.882, 2.642, 14.361], [9.2, 5.596, 5.528], [3.427, 4.142, 13.97], [2.728, 0.378, 10.507], [4.773, 8.288, 11.683], [9.698, 10.026, 9.411], [1.372, 5.433, 5.575], [4.016, 4.548, 5.456], [2.956, 5.472, 7.668], [5.168, 4.098, 7.742], [2.117, 0.875, 8.072], [4.794, 1.158, 16.6], [3.246, 7.139, 5.635], [9.157, 5.873, 8.7], [8.03, 1.174, 18.931], [4.1, 7.424, 23.367], [1.759, 4.4, 14.041], [0.603, 10.238, 23.322], [5.839, 8.446, 18.861], [3.93, 7.997, 17.5], [0.602, 3.618, 21.832], [4.103, 8.87, 21.845], [8.966, 3.628, 17.321], [5.854, 5.033, 21.35], [1.786, 4.734, 17.903], [7.01, 3.227, 14.02], [8.767, 7.296, 11.565], [4.101, 3.617, 21.834], [7.237, 1.68, 16.103], [4.085, 5.154, 15.016], [5.854, 10.283, 21.36], [0.601, 4.983, 23.307], [7.6, 10.237, 23.321], [7.604, 4.984, 23.307], [2.352, 5.032, 21.351], [8.968, 6.324, 18.414], [6.719, 0.932, 12.967], [2.317, 8.38, 18.89], [7.599, 2.18, 23.363], [1.147, 6.539, 18.714], [7.599, 7.424, 23.366], [7.097, 5.414, 15.98], [5.851, 6.279, 22.937], [5.614, 1.817, 14.796], [4.1, 2.178, 23.365], [0.602, 8.871, 21.847], [4.452, 9.446, 16.135], [8.72, 2.713, 15.383], [2.352, 2.503, 21.55], [9.352, 7.757, 21.555], [7.602, 8.87, 21.846], [9.35, 10.283, 21.365], [7.468, 5.07, 18.087], [5.851, 7.756, 21.554], [2.351, 10.284, 21.363], [9.351, 6.278, 22.937], [9.35, 1.036, 22.946], [2.351, 6.279, 22.937], [3.526, 5.333, 17.683], [10.233, 7.292, 17.229], [0.602, 2.18, 23.362], [9.24, 10.03, 19.257], [5.851, 1.032, 22.944], [0.453, 8.884, 19.705], [9.37, 2.708, 19.048], [0.872, 5.652, 16.233], [0.114, 1.058, 18.955], [0.71, 3.555, 19.63], [9.511, 4.717, 14.806], [5.925, 3.604, 17.636], [9.351, 2.504, 21.551], [4.106, 10.236, 23.319], [2.393, 10.424, 18.305], [4.103, 4.983, 23.307], [6.089, 6.519, 18.215], [4.068, 8.588, 19.823], [7.82, 6.244, 13.432], [4.832, 6.294, 16.419], [9.352, 5.032, 21.35], [5.85, 2.504, 21.551], [7.6, 3.619, 21.832], [2.352, 7.758, 21.555], [1.987, 2.725, 17.573], [2.168, 1.745, 19.24], [2.352, 1.034, 22.945], [7.726, 3.776, 19.653], [0.602, 7.424, 23.366], [8.898, 9.806, 12.101], [5.78, 1.851, 18.35], [7.881, 2.564, 12.116], [5.398, 0.183, 18.953], [0.913, 10.433, 16.421], [5.185, 8.485, 10.123], [2.612, 10.338, 15.503], [4.844, 7.795, 15.152], [7.642, 8.839, 19.695], [7.759, 9.087, 10.702], [7.914, 9.217, 16.173], [9.937, 6.369, 20.042], [1.415, 8.454, 16.972], [9.513, 9.287, 17.376], [5.354, 10.291, 14.475], [4.032, 2.489, 19.5], [0.744, 3.099, 9.618], [9.008, 7.143, 15.636], [0.381, 6.728, 13.736], [10.256, 1.511, 15.985], [9.739, 8.521, 13.133], [9.183, 2.013, 13.485]]}, "run_times": ["melt and quench of 2 cells with the learned potential PET-MAD, 64 runs (166 atoms): 2,204 to 5,526 s each on 4 vCPUs (AMD EPYC, Intel Xeon).", "r²SCAN relaxation, 127 runs (166 atoms): 460 to 5,782 s each on 16 vCPUs (AMD EPYC, Intel Xeon).", "HSE06 single point, 4 runs (166 atoms): 668 to 1,312 s each on 16 vCPUs (AMD EPYC, Intel Xeon)."]}